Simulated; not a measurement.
{"formula": "Ba3Nb2O7", "space_group": "Cmmm", "property": "optical response and colour of a metal", "method": {"name": "r²SCAN+rVV10", "program": "dft", "known_error": "In our tests on 21 metals, its reflectance near 633 nm missed the measured one by 4 percentage points in the median, but by 19 to 28 in copper, TiN and AuAl₂, and in an earlier test by 38 in VN."}, "notes": ["The spectrum is that of independent particles, without local fields or spin–orbit coupling. The free electrons' damping isn't calculated, but taken as 0.1 eV. The transitions between bands are smeared by 0.1 eV, and their lifetimes, which would smooth peaks and dips, are left out.", "A reflectance is a flat surface's at normal incidence, and the colour is that of its mirror reflection in daylight. They and ε are means over polarisations. The film is free-standing and has that mean ε, and the sunlight is AM1.5G. The sphere is far smaller than the wavelength, and a value for a range is a mean over photon energy. The dip is the lowest clear local minimum from 390 to 750 nm, and its place is only rough.", "Correlation, which makes the electrons of a narrow d band heavier, is left out, so the real plasma energies are probably lower.", "The lowest plasmon is taken as the first energy at which ε₁ rises through zero with an ε₂ under 2, or under 5 if that zero is sharp. The strongest peak of energy loss can lie far higher."], "caution": "Some of these results are doubtful; see the notes after them.", "structure": {"cell": {"a": 4.102, "b": 21.947, "c": 4.018}, "sites": [["Ba", "2a", 0, 0, 0], ["Ba", "4i", 0, 0.1824, 0], ["Nb", "4j", 0, 0.4057, 0.5], ["O", "2c", 0.5, 0, 0.5], ["O", "4i", 0, 0.4056, 0], ["O", "4j", 0, 0.094, 0.5], ["O", "4j", 0, 0.3128, 0.5]], "relaxed_in": "r²SCAN+rVV10", "starting_structure": "a calculated one from the Alexandria database"}, "values": {"unscreened_plasma_energy_of_free_electrons_eV": 3.29, "least_unscreened_plasma_energy_over_polarisations_eV": 0.37, "polarisation_of_plasmon_and_onset": "along c", "lowest_plasmon_eV": 2.17, "interband_onset_eV": null, "width_of_clear_window_above_plasmon_eV": 2.03, "reflectance_percent": {"450 nm": 7, "550 nm": 2, "633 nm": 26, "650 nm": 35}, "permittivity_at_633_nm": {"ε1": -0.45, "ε2": 1.0}, "dip_in_reflectance": {"wavelength_nm": 540, "reflectance_percent": 2}, "interband_ε2": {"0.5 eV": 0.95, "0.75 eV": 8.9, "1 eV": 17, "1.25 eV": 2.9, "1.5 eV": 1.7, "2 eV": 0.69, "3 eV": 0.42, "5 eV": 2.4}, "plasmonic_quality_−ε1/ε2_at_633_nm": 0.45, "colour_CIELAB": {"L*": 34, "a*": 43, "b*": 6, "C*": 43}, "sunlight_absorbed_by_an_opaque_piece_percent": 55, "daylight_through_a_10_nm_film_percent": 96, "width_of_hyperbolic_range_eV": 0.51, "absorption_of_a_small_sphere_in_water_um2_per_um3": {"400 to 700 nm": 7.9, "700 to 1350 nm": 36}, "mean_interband_ε2_from_800_to_2500_nm": 7.2}, "ground_state": {"method": "r²SCAN+rVV10", "program": "dft", "energy_above_hull_meV_per_atom": 80, "magnetic_order": "none"}, "notes_on_the_results": {"notes": ["The free electrons' plasma energy is 3.29 eV (4.0 along a, 0.4 along b and 4.1 along c). The plasmon is given for light polarised along c, where the crystal conducts best. With the transitions between bands, the lowest plasmon lies at 2.17 eV, where that polarisation's ε₁ rises through zero and ε₂, with the free electrons' part, is 0.52. By axis, the lowest plasmons are: 2.04 eV along a, 1.92 eV along b and 2.17 eV along c.", "Up to 8 eV, the mean ε₂ of the transitions between bands has local peaks of 20 at 0.9 eV, 0.42 at 3.0 eV and 5.3 at 5.8 eV. For light polarised along c, the ε₂ of the transitions between bands is already over 1 at 0.3 eV, the lowest energy that is looked at, so no onset is given. But it falls under 1 higher up. Counting only energies below 5 eV, it stays there longest from 2.03 eV, and that stretch ends at 4.20 eV. It stays under 1 from the plasmon up to 4.20 eV, which is a clear window of 2.03 eV.", "At 633 nm, by axis, ε is −0.31 + 1.1i along a, 0.22 + 0.22i along b and −1.3 + 1.7i along c. Depending on the polarisation, it reflects 25% along a, 12% along b and 41% along c, a contrast of 29 points.", "Between 0.5 and 5 eV, a small sphere of it in water absorbs with its most prominent peak at 1.60 eV, where its cross-section for each volume is 134 μm² per μm³ and ε is −3.5 + 0.55i for the polarisation that absorbs most. The sphere's plasmon needs ε₁ near −3.5 and a small ε₂.", "From 0.3 eV, the lowest energy that is looked at, to 0.81 eV the crystal is hyperbolic: ε₁ is negative for one polarisation and positive for another, and in both larger in size than ε₂. The loss matters least at 0.64 eV, where ε is −34 + 6.5i along a, 38 + 6.2i along b and −36 + 6.9i along c. Its upper end is set by the positive ε₁, and just beyond it ε is 40 + 44i along b.", "Along the direction that has next to no free electrons, ε₁ is negative near 1.4 eV, just above a strong transition between bands. Local fields would move that resonance up, and its lifetime, which the smearing here gives no far tail, would weaken it. So a contrast, a colour or a hyperbolic range that rests on it is unreliable.", "The remaining notes are on the crystal's structure and ground state.", "The crystal lies 80 meV per atom above another structure of this formula, one from OQMD in space group I4/mmm."]}, "run_times": {"this_property": ["r²SCAN+rVV10 single point with independent-particle optics (12 atoms, 324 k-points, 133 bands, k·p interpolation between the k-points): 40 s on 16 vCPUs (AMD EPYC)."]}}